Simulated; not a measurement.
{"formula": "Ti3TeCl7", "space_group": "P3m1", "property": "Bader charges", "method": {"name": "r²SCAN+U+rVV10 (U = 1.4 eV on Ti), with Bader's analysis of the density", "program": "our DFT code", "known_error": "In our tests on over 100 crystals, our DFT code's and VASP's mean charges of an element differed by 0.01 e in the median, and by about 0.3 e at most, in perchlorates, where our DFT code's match a calculation with all the electrons."}, "notes": ["A Bader charge is not an oxidation state: in a salt it's usually smaller, and in an alloy it also counts how the atoms share the space.", "Our own script averages the atoms' charges, and gives any maximum of the density on a bond between two like atoms of a non-metal or metalloid to those atoms.", "The values leave out spin–orbit coupling.", "The remaining notes are on the crystal's structure and ground state.", "In our tests on five chlorides and bromides, the gap in r²SCAN with a U was up to 1.5 eV too narrow.", "r²SCAN+U+rVV10 can choose the wrong magnetic order, or give one to a crystal that really has none.", "A U can give moments to a compound with one d electron that really has none, as it does the metal SrVO₃, and VO₂, whose ions really pair."], "caution": "The crystal's structure or ground state is in some doubt; see the notes after the results.", "values": {"mean_charges_e": {"Ti": 1.8, "Te": -0.71, "Cl": -0.67}, "mean_basin_volumes_Å3": {"Ti": 10.0, "Te": 39.9, "Cl": 29.9}}, "structure": {"cell": {"a": 7.227, "c": 6.249}, "sites": [["Ti", "3d", 0.1627, 0.8373, 0], ["Te", "1a", 0, 0, 0.2925], ["Cl", "1b", "1/3", "2/3", 0.7626], ["Cl", "3d", 0.4923, 0.5077, 0.2063], ["Cl", "3d", 0.8382, 0.1618, 0.7839]], "relaxed_in": "r²SCAN+U+rVV10 (U = 1.4 eV on Ti)", "starting_structure": "a calculated one, made by putting other elements into a structure from the Materials Project or the Crystallography Open Database and relaxing it with the learned potential PET-OMat"}, "ground_state": {"method": "r²SCAN+U+rVV10", "program": "our DFT code", "energy_above_hull_meV_per_atom": 30, "magnetic_order": "ferromagnetic"}, "notes_on_the_results": {"notes": ["The remaining notes are on the crystal's structure and ground state.", "The crystal's relaxation moved far from the starting structure.", "One compound that might be among its lowest competing phases, Ti₅Te₆ (structure by analogy, space group P-3m1, with 33 atoms in its primitive cell), went uncalculated, so the energy above the hull may be too low."]}, "run_times": {"this_property": ["Our DFT code, r²SCAN+U+rVV10 single point with Bader charges (11 atoms, 150 k-points, spin-polarised): 16 s on 16 vCPUs (AMD EPYC)."]}}